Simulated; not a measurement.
{"case": "Ge in place of Si at the interface of TiC(111) on 4H-SiC(000-1)", "method": "The results below are calculated by density functional theory, and not measured. Each follows the name of its functional. The learned potential PET-MAD relaxed 79 starting structures. From its lowest, r²SCAN in our DFT code (PAW, 500 eV, Gaussian smearing of 0.1 eV) relaxed 5 to 0.02 eV/Å on a shifted 4×4 k-mesh, and gave the listed sites' values on 8×8. The slab has a dipole correction. Its two ends are held, at the distance that PET-MAD's relaxation or else the clean cell gave, unless r²SCAN's stress across it was over 0.3 GPa and so reset that. HSE06, also in our DFT code, ran on the whole cell at r²SCAN's structures. Its value is its difference from r²SCAN on 5×5, added to r²SCAN's. Taking that on 4×4 instead moves the energies and shifts that are given by up to 0.01 eV. For 3 of HSE06's sites our DFT code warned that a state with a gap or unpaired electrons might lie lower, which wasn't pursued. Band edges are the bulk crystal's in the same functional, placed in the cell by the potential at its atoms. For the lower density, only each region's lowest site, and any undistorted rival of a distorted one, were relaxed again by r²SCAN in a wider cell, with spin where they had it and values on 3×3. The meshes leave a change of under about 0.03 eV between the densities unresolved. A site has spin only where a moment is given. Nothing has spin–orbit coupling.", "check_against_measurements": "Too few measurements were found to check this method on compounds: r²SCAN missed 5 measured shifts of the barrier, all but one by hydrogen at an unknown density, by 0.06 eV (root mean square), against 0.14 eV for guessing no change. At contacts on Si and Ge the same method failed its checks of both segregation energies and shifts. No measurement tested a segregation or partition energy at a contact on a compound, which site is lowest, the barriers themselves, or any value in HSE06 or at the lower density.", "numerical_checks": "In 24 cases at contacts, r²SCAN single points in VASP came within 0.08 eV of our DFT code's for one segregation energy each and any shift, and a finer k-mesh moved those by up to 0.04 eV. A longer search found no lower site for that energy but for a form of Se in Si that only a dense sheet can take. A slab thinner by a fifth moved four dopants' energies at one contact by up to 0.07 eV from the semiconductor's interior and 0.13 eV from the metal's.", "limits": "This is one ordered interface at 0 K, with one dopant atom in each cell. It has no steps, dislocations, vacancies, clusters or second phases, which can dominate a real sample, and nothing tests whether so much of the dopant would dissolve.", "interface": "Calculated figures here are r²SCAN's, unless another method is named. TiC (rock salt, space group Fm-3m, with a = 4.33 Å before straining) is laid with its (111) face on 4H-SiC(000-1), and its [−1 0 1] direction along the semiconductor's [1 1 −2 0]. The semiconductor has r²SCAN's own lattice, and the contact is strained to fit it, by +0.6% both along that direction and across it. That leaves it under a mean tension of 2.2 GPa, which a relaxed film lacks. That stress lowers a dopant's energy inside the contact by about 0.07 eV for each 5 Å³ that it adds, and does the opposite for one that shrinks the crystal. This orientation was picked because it fits a small cell, and needn't be the one in which a real film grows. The 4H-SiC ends in a plane of 4 C. The next plane has 4 Ti, and the one over it 4 C. The bonds from the semiconductor to the contact, up to 1.2 times the sum of the covalent radii, are 12 C–Ti of 2.45 Å and 12 Si–Ti of 2.94 Å. The slab has 23 Å of the semiconductor under 16 Å of the contact. The contact's far face is held on the strained crystal's sites, and is bare. Hydrogen closes every bond of the semiconductor's far face. A thick or doped crystal would screen the semiconductor's polarisation, but this slab doesn't, so an electron's energy rises by 0.025 eV for each Å of depth. The learned potential PET-MAD searched over where the contact begins and how the two lie, and r²SCAN relaxed 3 of its lowest structures. The lowest of those was taken, with chemical potentials in the middle of their range. Short anneals with that potential then found no lower arrangement of the same atoms. The search may have missed a lower structure, and kept only abrupt ones, so any mixing or further reaction of the two crystals is left out. The structure wasn't compared with a measured one.", "definitions": "The segregation energy is that of the cell with Ge on the lowest site found at the interface, less that with it on the lowest found in one side's interior, both in place of Si. It is negative where the dopant prefers the interface, which reaches from about 4.2 Å under the boundary to 3.9 Å over it. The boundary is the height at which 4H-SiC, below, meets TiC. The energies in sites count from that lowest site at the interface. Every cell is neutral and has one dopant, so in an interior too the dopants form a sheet. Its carriers can pass to the other side, 1 to 2 nm away, so that reference isn't a bulk crystal's at a set Fermi level. The shift is the doped cell's barrier for electrons less the clean cell's, from the electrostatic potential at the deep atoms of each side, so that it includes any band bending in the first 1 to 2 nm. The barrier for holes changes by as much the other way. A barrier lies between the Fermi level and a band edge of bulk 4H-SiC, and is negative where the Fermi level is in that band. Ge was also tried in place of Ti, with DFT only where the potential put that near the lowest. Sites that replace different atoms are compared at the chemical potentials that the crystals SiC and TiC set. It wasn't tried in place of C or as an interstitial, where it may lie lower.", "warnings": ["Some of these results are doubtful; see the notes after them."], "dopant_density_in_1e14_per_cm2": 3.05, "segregation_energy_eV": {"from the interior of 4H-SiC": {"r2SCAN": 0.03, "HSE06": 0.03}}, "electron_barrier_shift_eV": {"r2SCAN": -0.02, "HSE06": -0.02}, "lowest_site_at_the_interface": {"relaxed_in": "r2SCAN", "place": "the fourth atomic layer of 4H-SiC", "sort": "in place of Si", "height_over_the_boundary_A": -4.0, "neighbours": "4 C at 1.94 to 1.96 Å", "replaces_atom": 53}, "barriers_eV": {"r2SCAN": {"clean": {"for electrons": 0.42, "for holes": 2.18}, "doped": {"for electrons": 0.4, "for holes": 2.2}}, "HSE06": {"clean": {"for electrons": 0.42, "for holes": 2.72}, "doped": {"for electrons": 0.4, "for holes": 2.74}}}, "at_a_lower_density_in_r2SCAN": {"dopant_density_in_1e14_per_cm2": 0.76, "segregation_energy_eV": {"from the interior of 4H-SiC": 0.03}, "electron_barrier_shift_eV": -0.01, "neighbours_at_the_interface": "4 C at 1.95 Å"}, "sites": [{"relaxed_in": "r2SCAN", "place": "the interior of 4H-SiC", "sort": "in place of Si", "height_over_the_boundary_A": -14.1, "neighbours": "4 C at 1.94 to 1.95 Å", "replaces_atom": 38, "counts_as_the_interface": false, "energy_eV": {"r2SCAN": 0.0}}, {"relaxed_in": "r2SCAN", "place": "the interior of 4H-SiC", "sort": "in place of Si", "height_over_the_boundary_A": -11.6, "neighbours": "4 C at 1.94 to 1.96 Å", "replaces_atom": 49, "counts_as_the_interface": false, "energy_eV": {"r2SCAN": -0.03, "HSE06": -0.03}}, {"relaxed_in": "r2SCAN", "place": "the sixth atomic layer of 4H-SiC", "sort": "in place of Si", "height_over_the_boundary_A": -6.5, "neighbours": "4 C at 1.94 to 1.96 Å", "replaces_atom": 45, "counts_as_the_interface": false, "energy_eV": {"r2SCAN": -0.03}}, {"relaxed_in": "r2SCAN", "place": "the fourth atomic layer of 4H-SiC", "sort": "in place of Si", "height_over_the_boundary_A": -4.0, "neighbours": "4 C at 1.94 to 1.96 Å", "replaces_atom": 53, "counts_as_the_interface": true, "energy_eV": {"r2SCAN": 0.0, "HSE06": 0.0}, "electron_barrier_shift_eV": {"r2SCAN": -0.02, "HSE06": -0.02}}, {"relaxed_in": "r2SCAN", "place": "the second atomic layer of 4H-SiC", "sort": "in place of Si", "height_over_the_boundary_A": -1.5, "neighbours": "4 C at 1.96 Å and 3 Ti at 2.96 to 2.98 Å", "replaces_atom": 51, "counts_as_the_interface": true, "energy_eV": {"r2SCAN": 0.11, "HSE06": 0.12}, "electron_barrier_shift_eV": {"r2SCAN": -0.07, "HSE06": -0.07}}], "change_in_an_electrons_potential_energy": {"about": "In r²SCAN, with the dopant on that lowest site: the median over the other atoms in slices of 4 Å, against the deep atoms of 4H-SiC.", "height_over_the_boundary_A": [-24, -22, -18, -15, -10, -6, -2, 2, 6, 10, 14, 17], "eV": [0.0, 0.0, 0.0, 0.0, 0.0, 0.01, 0.02, 0.02, 0.02, 0.02, 0.02, 0.02]}, "structures": {"about": "Cartesian positions in Å, both relaxed in r²SCAN. The doped one has the lowest site at the interface, and began from PET-MAD's relaxed structure. Atoms count from 1.", "cell": [[6.1552, 0.0, 0.0], [3.0776, 5.3306, 0.0], [0.0, 0.0, 55.5442]], "boundary_z": 32.15, "held_atoms": [6, 7, 14, 15, 22, 23, 30, 31, 33, 34, 35, 36, 118, 119, 125, 126, 132, 133, 139, 140], "clean": ["Si 9.221 5.322 15.537", "C 9.221 5.321 13.645", "Si 4.604 0.879 13.018", "C 4.604 0.879 11.133", "Si 3.065 1.767 10.498", "C 3.064 1.767 8.605", "Si 4.603 0.878 7.989", "C 4.605 0.880 16.171", "Si 7.683 2.657 15.537", "C 7.682 2.656 13.645", "Si 6.143 3.545 13.018", "C 6.142 3.544 11.133", "Si 4.604 4.432 10.498", "C 4.603 4.432 8.604", "Si 6.142 3.543 7.989", "C 6.144 3.545 16.171", "Si 6.144 5.322 15.537", "C 6.143 5.321 13.645", "Si 1.527 0.879 13.018", "C 1.526 0.879 11.133", "Si 6.142 1.767 10.498", "C 6.142 1.767 8.605", "Si 1.525 0.878 7.989", "C 1.528 0.880 16.171", "Si 4.605 2.657 15.537", "C 4.604 2.656 13.645", "Si 3.065 3.545 13.018", "C 3.065 3.544 11.133", "Si 7.681 4.432 10.498", "C 7.681 4.432 8.604", "Si 3.064 3.543 7.989", "C 3.066 3.545 16.171", "H 4.603 0.879 6.500", "H 6.142 3.544 6.500", "H 1.525 0.878 6.500", "H 3.064 3.544 6.500", "C 3.067 1.769 18.684", "Si 4.606 0.880 18.057", "C 4.606 4.434 18.684", "Si 6.145 3.545 18.056", "C 6.145 1.769 18.684", "Si 1.528 0.880 18.056", "C 7.683 4.434 18.684", "Si 3.067 3.545 18.057", "Si 9.224 5.324 25.614", "C 9.223 5.323 23.723", "Si 4.607 0.881 23.095", "C 4.606 0.881 21.210", "Si 3.068 1.769 20.576", "C 4.610 0.883 31.307", "Si 3.072 1.772 30.651", "C 3.070 1.770 28.759", "Si 4.608 0.882 28.135", "C 4.608 0.882 26.249", "Ti 7.701 2.667 32.985", "C 3.080 1.777 34.070", "Ti 6.160 3.555 35.390", "C 7.698 2.666 36.597", "Ti 4.620 4.443 37.843", "Si 7.685 2.658 25.614", "C 7.685 2.658 23.723", "Si 6.146 3.546 23.095", "C 6.145 3.546 21.210", "Si 4.606 4.434 20.576", "C 6.149 3.548 31.307", "Si 4.611 4.437 30.651", "C 4.608 4.436 28.759", "Si 6.147 3.547 28.135", "C 6.147 3.547 26.249", "Ti 9.239 5.333 32.985", "C 4.619 4.442 34.070", "Ti 4.621 0.890 35.390", "C 9.237 5.331 36.598", "Ti 3.081 1.778 37.843", "Si 6.146 5.324 25.614", "C 6.146 5.323 23.723", "Si 1.529 0.881 23.095", "C 1.529 0.881 21.210", "Si 6.145 1.769 20.576", "C 1.532 0.883 31.308", "Si 6.150 1.772 30.651", "C 6.147 1.770 28.759", "Si 1.531 0.882 28.135", "C 1.530 0.882 26.249", "Ti 4.623 2.668 32.985", "C 6.158 1.777 34.070", "Ti 3.082 3.555 35.390", "C 4.620 2.666 36.597", "Ti 7.697 4.443 37.843", "Si 4.608 2.658 25.614", "C 4.607 2.658 23.723", "Si 3.068 3.546 23.095", "C 3.068 3.546 21.210", "Si 7.684 4.434 20.576", "C 3.071 3.548 31.308", "Si 7.689 4.437 30.651", "C 7.686 4.436 28.759", "Si 3.070 3.547 28.135", "C 3.069 3.547 26.249", "Ti 6.162 5.333 32.985", "C 7.697 4.442 34.070", "Ti 1.543 0.890 35.390", "C 6.159 5.331 36.597", "Ti 6.159 1.778 37.843", "C 1.540 0.888 39.093", "Ti 4.616 2.664 40.321", "C 3.079 3.554 39.093", "Ti 6.155 5.329 40.321", "C 4.618 0.888 39.093", "Ti 7.694 2.664 40.321", "C 6.157 3.554 39.093", "Ti 9.232 5.329 40.321", "C 6.152 1.774 41.585", "Ti 3.070 3.548 42.807", "C 4.608 2.660 44.081", "Ti 7.678 4.432 45.299", "C 3.065 3.546 46.578", "Ti 6.136 5.319 47.799", "C 7.675 4.431 49.044", "C 7.691 4.440 41.585", "Ti 1.531 0.883 42.807", "C 6.147 5.325 44.081", "Ti 6.139 1.767 45.299", "C 1.526 0.881 46.578", "Ti 4.597 2.654 47.799", "C 6.136 1.766 49.044", "C 3.075 1.774 41.585", "Ti 6.147 3.548 42.807", "C 7.685 2.660 44.081", "Ti 4.600 4.432 45.299", "C 6.142 3.546 46.578", "Ti 9.214 5.319 47.799", "C 4.597 4.431 49.044", "C 4.614 4.440 41.585", "Ti 4.608 0.883 42.807", "C 9.224 5.325 44.081", "Ti 3.061 1.767 45.299", "C 4.604 0.881 46.577", "Ti 7.675 2.654 47.799", "C 3.059 1.766 49.044"], "doped": ["Si 9.223 5.328 15.503", "C 9.222 5.326 13.612", "Si 4.605 0.883 12.985", "C 4.604 0.881 11.100", "Si 3.065 1.769 10.466", "C 3.064 1.767 8.573", "Si 4.603 0.878 7.958", "C 4.607 0.886 16.138", "Si 7.684 2.663 15.504", "C 7.683 2.661 13.613", "Si 6.144 3.549 12.985", "C 6.143 3.547 11.100", "Si 4.604 4.435 10.466", "C 4.603 4.432 8.573", "Si 6.142 3.544 7.957", "C 6.146 3.552 16.138", "Si 6.145 5.328 15.503", "C 6.144 5.326 13.613", "Si 1.528 0.883 12.985", "C 1.527 0.881 11.100", "Si 6.143 1.769 10.466", "C 6.142 1.767 8.573", "Si 1.525 0.878 7.957", "C 1.529 0.886 16.138", "Si 4.607 2.663 15.503", "C 4.606 2.661 13.612", "Si 3.067 3.549 12.985", "C 3.066 3.547 11.100", "Si 7.682 4.435 10.466", "C 7.681 4.432 8.573", "Si 3.064 3.543 7.958", "C 3.068 3.552 16.138", "H 4.603 0.879 6.469", "H 6.142 3.544 6.469", "H 1.525 0.879 6.469", "H 3.064 3.544 6.468", "C 3.069 1.777 18.650", "Si 4.608 0.888 18.022", "C 4.608 4.442 18.650", "Si 6.147 3.553 18.023", "C 6.147 1.777 18.650", "Si 1.530 0.888 18.023", "C 7.686 4.442 18.650", "Si 3.069 3.553 18.023", "Si 9.233 5.330 25.575", "C 9.230 5.330 23.686", "Si 4.610 0.890 23.064", "C 4.609 0.889 21.178", "Si 3.071 1.778 20.541", "C 4.614 0.891 31.294", "Si 3.070 1.784 30.657", "C 3.031 1.805 28.770", "Ge 4.612 0.891 28.112", "C 4.611 0.892 26.157", "Ti 7.703 2.674 32.990", "C 3.084 1.783 34.073", "Ti 6.163 3.561 35.393", "C 7.701 2.671 36.601", "Ti 4.623 4.448 37.847", "Si 7.689 2.668 25.590", "C 7.688 2.667 23.694", "Si 6.149 3.556 23.059", "C 6.149 3.554 21.175", "Si 4.609 4.443 20.542", "C 6.150 3.559 31.317", "Si 4.615 4.446 30.650", "C 4.612 4.445 28.750", "Si 6.153 3.556 28.123", "C 6.150 3.557 26.229", "Ti 9.244 5.338 32.988", "C 4.623 4.448 34.074", "Ti 4.624 0.895 35.392", "C 9.240 5.337 36.601", "Ti 3.084 1.782 37.846", "Si 6.144 5.330 25.576", "C 6.145 5.330 23.686", "Si 1.533 0.891 23.059", "C 1.532 0.890 21.175", "Si 6.148 1.778 20.541", "C 1.536 0.888 31.317", "Si 6.159 1.784 30.657", "C 6.193 1.804 28.771", "Si 1.534 0.894 28.123", "C 1.534 0.891 26.229", "Ti 4.626 2.676 32.988", "C 6.161 1.783 34.073", "Ti 3.086 3.561 35.394", "C 4.623 2.671 36.601", "Ti 7.701 4.448 37.846", "Si 4.611 2.675 25.575", "C 4.610 2.672 23.686", "Si 3.071 3.556 23.059", "C 3.070 3.554 21.175", "Si 7.687 4.443 20.541", "C 3.078 3.559 31.317", "Si 7.692 4.439 30.657", "C 7.690 4.396 28.770", "Si 3.071 3.556 28.123", "C 3.073 3.557 26.229", "Ti 6.163 5.338 32.988", "C 7.700 4.448 34.073", "Ti 1.547 0.895 35.393", "C 6.162 5.337 36.601", "Ti 6.162 1.782 37.846", "C 1.543 0.893 39.095", "Ti 4.618 2.668 40.323", "C 3.082 3.558 39.095", "Ti 6.157 5.333 40.323", "C 4.621 0.893 39.095", "Ti 7.696 2.668 40.323", "C 6.160 3.558 39.095", "Ti 9.235 5.333 40.323", "C 6.155 1.778 41.588", "Ti 3.071 3.551 42.809", "C 4.609 2.662 44.082", "Ti 7.679 4.434 45.300", "C 3.065 3.547 46.578", "Ti 6.136 5.320 47.799", "C 7.675 4.431 49.044", "C 7.693 4.443 41.588", "Ti 1.533 0.886 42.809", "C 6.148 5.327 44.082", "Ti 6.140 1.769 45.300", "C 1.526 0.882 46.578", "Ti 4.597 2.654 47.799", "C 6.136 1.766 49.044", "C 3.077 1.778 41.588", "Ti 6.149 3.551 42.809", "C 7.687 2.662 44.082", "Ti 4.601 4.434 45.300", "C 6.143 3.547 46.578", "Ti 9.214 5.320 47.799", "C 4.597 4.431 49.044", "C 4.616 4.443 41.588", "Ti 4.610 0.886 42.809", "C 9.226 5.327 44.082", "Ti 3.062 1.769 45.300", "C 4.604 0.882 46.578", "Ti 7.675 2.654 47.799", "C 3.059 1.766 49.044"]}, "notes_on_the_results": {"warnings": ["The clean cell has a built-in field, so its band edges are followed to the boundary, and in r²SCAN its barriers change by 0.02 eV for each Å by which that is placed differently."]}, "run_times": ["r²SCAN relaxation in our DFT code, 6 runs (140 atoms): 177 to 259 s each on 16 vCPUs (AMD EPYC).", "search of the dopant's sites with the learned potential PET-MAD (140 atoms): 168 s on 16 vCPUs (Intel Xeon).", "r²SCAN single point in our DFT code, 18 runs (140 atoms): 85 to 683 s each on 16 vCPUs (AMD EPYC).", "HSE06 single point in our DFT code, 8 runs (140 atoms): 237 to 442 s each on 32 vCPUs (AMD EPYC).", "r²SCAN relaxation in our DFT code, 3 runs (560 atoms): 181 to 539 s each on 32 vCPUs (AMD EPYC).", "r²SCAN single point in our DFT code, 3 runs (560 atoms): 313 to 714 s each on 32 vCPUs (AMD EPYC).", "r²SCAN band edges of a bulk crystal in our DFT code, 2 runs (8 atoms): 7 s each on 16 vCPUs (AMD EPYC).", "HSE06 band edges of a bulk crystal in our DFT code (8 atoms): 13 s on 16 vCPUs (AMD EPYC)."]}